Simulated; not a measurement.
{"formula": "SrZrO3", "space_group": "Pnma", "property": "point defect", "of": {"defect": "Cr on Zr's site"}, "method": {"name": "r²SCAN supercell at one k-point, searched from several starting structures in PBEsol, corrected for its size, and set against HSE06's band edges, with the energies of the states that are stable or nearly so from a larger supercell of 200 atoms", "program": "VASP 6.6.1, with our DFT code for the band edges and the permittivity, and pydefect 0.10.1 for the correction", "known_error": "Twenty-nine levels of Ti to Cu, nearly all in tetrahedral semiconductors, were 0.2 eV from measured ones on average, but both in gaps of over 3.5 eV were 0.8 too high; formation energies were 0.5 eV off for Schottky and Frenkel pairs, nearly all in halides, and a like calculation of neutral oxygen vacancies was 0.8 eV off; those tests had no larger supercell."}, "notes": ["Charges from +2 to −2 were calculated, in a supercell of 80 atoms whose images lie 11.6 Å apart. There, at one mean-value k-point, away from Γ, VASP relaxed 31 defect structures with PBEsol, and then, with r²SCAN, the best at each charge that the defect held. A relaxation stops, often at its first step in the second functional, once it is predicted to gain under 4 meV more in the first or 8 meV in the second, and that gain is counted. One that runs out of steps may have up to 50 meV left. The size correction (after Kumagai and Oba) uses a static permittivity of 33 to 38 by axis.", "Where Cr has a partly filled d or f shell, its levels are less sure, since r²SCAN misplaces such a shell.", "The remaining notes are on the crystal's structure and ground state.", "The gap in r²SCAN is typically 20 to 30% too narrow, by our tests."], "caution": "Some of these results are doubtful; see the notes after them.", "structure": {"cell": {"a": 5.839, "b": 8.209, "c": 5.794}, "sites": [["Sr", "4c", 0.0303, 0.25, 0.4933], ["Zr", "4a", 0, 0, 0], ["O", "4c", 0.4814, 0.25, 0.5744], ["O", "8d", 0.2147, 0.5393, 0.7145]], "relaxed_in": "r²SCAN", "starting_structure": "a measured one from the Crystallography Open Database"}, "values": {"host_band_gap_eV": 5.31, "stable_charges": [2, 1, 0, -1], "transition_levels": [{"charges": "+2/+1", "above_valence_band_eV": 1.33, "below_conduction_band_eV": 3.98}, {"charges": "+1/0", "above_valence_band_eV": 1.67, "below_conduction_band_eV": 3.64}, {"charges": "0/-1", "above_valence_band_eV": 2.21, "below_conduction_band_eV": 3.1}], "formation_energy_with_fermi_level_at_valence_band_top_eV": {"+2": -2.33, "+1": -1.0, "0": 0.67, "-1": 2.88}, "formation_energy_with_fermi_level_in_mid_gap_eV": 0.23, "growth_for_these_energies": {"favours_the_defect": "most", "chemical_potentials_from_elements_at_0_K_eV": {"Cr": -3.44, "Zr": -7.92}, "in_equilibrium_with": ["solid Sr₃Cr₂O₈ from the Materials Project", "solid SrCr₂O₄ from the Materials Project"]}, "unpaired_electrons": {"+2": 0, "+1": 1, "0": 2, "-1": 3}, "capture_of_a_carrier": {"charge_before": 0, "captures": "electron", "zero_phonon_line_eV": 3.1, "relaxation_energy_eV": 0.93, "mean_phonon_energy_meV": 78, "huang_rhys_factor": 12.0, "classical_barrier_to_nonradiative_capture_eV": 1.27, "emission_peak_if_radiative_eV": 2.17, "emission_width_at_300_K_eV": 0.67}}, "ground_state": {"method": "r²SCAN", "program": "our DFT code", "energy_above_hull_meV_per_atom": 0, "magnetic_order": "none"}, "notes_on_the_results": {"notes": ["Aligned by the mean electrostatic potential, HSE06's valence-band top lies 0.74 eV below r²SCAN's, and its conduction-band bottom 0.29 eV above r²SCAN's, whose gap is 4.28 eV with the supercell's settings. Unless it is said below, a deep level stays put while those edges move, so its depth changes by that edge's shift.", "With r²SCAN, VASP also relaxed the states that are stable or nearly so in a larger supercell, of 200 atoms whose images lie 15.4 Å apart, and corrected them likewise. That changed their energies by −0.01 eV at +2, −0.03 eV at +1, −0.05 eV at 0 and −0.03 eV at −1. The results include those changes, while the structures, the relaxation that follows a capture and any other state's energy are the first cell's. Counting from the valence-band top, the first cell alone gave (+2/+1) at 1.35 eV; (+1/0) at 1.69 eV; (0/−1) at 2.20 eV.", "At a charge of +2, it has 6 O at 1.85 to 1.90 Å, where Zr had 6 O at 2.10 Å. At a charge of +1, with one unpaired electron and 77% of the atoms' spin on one Cr, it has 6 O at 1.80 to 2.00 Å, where Zr had 6 O at 2.10 Å. At a charge of 0, with two unpaired electrons and 91% of the atoms' spin on one Cr, it has 6 O at 1.93 to 2.02 Å, where Zr had 6 O at 2.10 Å. At a charge of −1, with three unpaired electrons and 97% of the atoms' spin on one Cr, it has 6 O at 2.04 Å, where Zr had 6 O at 2.10 Å.", "At a charge of 0 the defect can capture an electron from the conduction-band bottom, which frees 3.10 eV. The atoms then move, by 1.3 amu^½ Å in mass-weighted distance, and give 0.93 eV to phonons, so the emission peaks at 2.17 eV. Of that relaxation, 0.39 eV is the correction for the cell's size, mostly for the ions' polarisation beyond it. The motion and its forces are only those within the cell. By the forces that set off that motion, the phonons' mean energy is 78 meV, and so the Huang–Rhys factor is 12. That makes the band 0.63 eV wide at half its height in the cold, and 0.67 eV at 300 K. The two states' parabolas cross 1.3 eV up, which is the classical barrier to capture without light. Any error in HSE06's gap passes into these energies. Stiff modes rule the phonons' mean energy, so the Huang–Rhys factor is a lower bound. This isn't the light of a transition within Cr's own d or f shells, which wasn't calculated. In our tests in GaN, this method's emission peaks were 0.15 to 0.9 eV too low.", "O₂ is taken as no richer than at 1000 K and 1 bar, and all else is at 0 K. With the Fermi level less than 1.17 eV above the valence-band top, or less than 2.43 eV below the conduction-band bottom, its energy is below zero, so it would form until it had pushed the Fermi level back.", "Only the nearest neighbours are listed, so longer bonds may be left out. HSE06 often makes so wide a gap too narrow, by a few tenths of an eV or, in the widest, by over 2 eV, so levels may lie further from one edge or both than is given, and one just inside the true gap may be missed. The edges' error also passes into the formation energies of charged states, and of those with a shallow or localised carrier."]}, "run_times": {"this_property": ["Our DFT code, r²SCAN single point (20 atoms, 36 k-points): 6 s on 4 vCPUs (Intel Xeon 6975P-C).", "Our DFT code, HSE06 single point with band energies (20 atoms, 24 k-points, bands at 7 k-points): 3.4 min on 16 vCPUs (Intel Xeon).", "Our DFT code, r²SCAN single point with band energies (20 atoms, 64 k-points, bands at 4 k-points): 8 s on 4 vCPUs (AMD EPYC 9R45).", "Our DFT code, r²SCAN DFPT Γ-point phonons, permittivity and Born charges with their ground state (20 atoms, 36 k-points, further k-points of its own for the field's response): 36 s on 16 vCPUs (Intel Xeon).", "pydefect, finite-size charge corrections, 30 runs: 1 to 3 s each on 4 vCPUs, summing to 69 s.", "Its runs, timed or not, include those on the perfect crystal, and any on an element, but not those behind its hull of competing phases."]}}